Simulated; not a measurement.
{"formula": "Ni(ClO4)2", "space_group": "R-3", "property": "phonon spectrum", "method": {"name": "harmonic phonons by finite displacements in r²SCAN+rVV10", "program": "The DFT code for the forces and phonopy 4.13 for the interpolation, with our own scripts for the force constants and sums", "known_error": "In our tests of r²SCAN on magnetic insulators, mostly with a U, the highest optical frequency at Γ, without any longitudinal shift, was typically 1% from the measured one and at worst 35% (17 crystals), and the entropy, which lacks the spins' part, up to 22% too low (4)."}, "notes": ["The force constants are from frozen waves at 4 distinct wavevectors, on a superlattice that is at least 9 Å across.", "The LO–TO splitting is from Born charges and ε∞ found by perturbation theory with PBEsol+U, on the crystal as relaxed in PBEsol+U, with a U of 6.2 eV on Ni, so the longitudinal modes and the highest frequency are less sure than the rest.", "The sums over the modes are given whether or not the crystal survives to each temperature, and leave out anharmonicity, thermal expansion and the spins' part.", "An instability between the calculated wavevectors could be missed, as could a weak one to a uniform strain.", "The Debye temperature is that of a Debye spectrum with the same mean frequency, and can lie far from the usual one, which rests on the sound waves.", "The dispersion's lines are in the reciprocal axes of the conventional cell, and run from Γ up to the wave that doubles the primitive cell. A point with * is interpolated, which is least sure for the lowest branches, and can make a real mode imaginary. At ζ = 0 the longitudinal modes have their shift for that direction. On a superlattice under 10 Å across, a low mode with * can be off by half or more, as one was in our test of HfVGe.", "Wavevectors q are in the reciprocal axes of the conventional cell.", "The remaining notes are on the crystal's structure and ground state.", "Without a U, the gap in r²SCAN+rVV10 of a compound with moments on an open d shell can be several times too narrow.", "r²SCAN+rVV10 can choose the wrong magnetic order, or give one to a crystal that really has none."], "caution": "Some of these results are doubtful; see the notes after them.", "structure": {"cell": {"a": 4.725, "c": 20.99}, "sites": [["Ni", "3a", 0, 0, 0], ["Cl", "6c", 0, 0, 0.2512], ["O", "6c", 0, 0, 0.1842], ["O", "18f", 0.0132, 0.2968, 0.7243]], "relaxed_in": "r²SCAN+rVV10", "starting_structure": "a calculated one from the Materials Project"}, "values": {"has_imaginary_modes": false, "highest_frequency_cm-1": 1313, "optical_frequencies_at_gamma_cm-1": [106, 106, 131, 131, 182, 184, 184, 184, 238, 238, 291, 334, 454, 454, 464, 464, 579, 587, 632, 632, 638, 638, 926, 943, 990, 990, 998, 998, 1241, 1312], "frequencies_at_zone_boundary_cm-1": {"q = (0, 0, 3/2)": [45, 45, 48, 104, 104, 143, 143, 158, 158, 171, 197, 246, 246, 291, 344, 458, 458, 460, 460, 589, 590, 631, 631, 638, 638, 939, 945, 990, 990, 998, 998, 1311, 1312], "q = (0, 1/2, 1)": [71, 93, 108, 111, 138, 142, 149, 175, 184, 191, 198, 231, 244, 257, 325, 448, 458, 460, 470, 579, 584, 631, 639, 641, 642, 927, 932, 1003, 1017, 1030, 1102, 1259, 1277], "q = (1/2, 0, 1/2)": [85, 98, 116, 126, 136, 136, 148, 172, 178, 185, 196, 235, 236, 256, 324, 455, 457, 458, 466, 581, 582, 631, 638, 642, 643, 930, 930, 1003, 1015, 1036, 1109, 1258, 1273]}, "dispersion_cm-1": {"(ζ, 0, 0)": {"ζ = 0": [0, 0, 0, 106, 111, 131, 131, 182, 184, 184, 184, 238, 275, 291, 334, 454, 458, 464, 464, 579, 587, 632, 632, 638, 646, 926, 943, 990, 998, 998, 1125, 1241, 1312], "ζ = 3/4*": [53, 66, 97, 112, 124, 145, 149, 156, 173, 179, 197, 232, 250, 299, 314, 455, 456, 463, 464, 578, 586, 629, 633, 642, 647, 927, 933, 994, 1009, 1027, 1074, 1274, 1294], "ζ = 3/2": [71, 93, 108, 111, 138, 142, 149, 175, 184, 191, 198, 231, 244, 257, 325, 448, 458, 460, 470, 579, 584, 631, 639, 641, 642, 927, 932, 1003, 1017, 1030, 1102, 1259, 1277]}, "(ζ, ζ, 0)": {"ζ = 0": [0, 0, 0, 106, 111, 131, 131, 182, 184, 184, 184, 238, 275, 291, 334, 454, 458, 464, 464, 579, 587, 632, 632, 638, 646, 926, 943, 990, 998, 998, 1125, 1241, 1312], "ζ = 1/3*": [89, 96, 117, 124, 138, 143, 161, 170, 173, 185, 197, 209, 236, 297, 297, 451, 457, 463, 464, 582, 582, 633, 639, 640, 640, 931, 931, 1016, 1026, 1027, 1097, 1264, 1265], "ζ = 1/2": [71, 93, 108, 111, 138, 142, 149, 175, 184, 191, 198, 231, 244, 257, 325, 448, 458, 460, 470, 579, 584, 631, 639, 641, 642, 927, 932, 1003, 1017, 1030, 1102, 1259, 1277]}, "(0, 0, ζ)": {"ζ = 0": [0, 0, 0, 106, 106, 131, 131, 182, 184, 184, 193, 238, 238, 291, 343, 454, 454, 464, 464, 587, 590, 632, 632, 638, 638, 942, 943, 990, 990, 998, 998, 1301, 1312], "ζ = 3/4*": [32, 32, 34, 105, 105, 136, 136, 172, 172, 176, 196, 243, 243, 291, 343, 456, 456, 462, 462, 588, 590, 631, 631, 638, 638, 940, 944, 990, 990, 998, 998, 1305, 1313], "ζ = 3/2": [45, 45, 48, 104, 104, 143, 143, 158, 158, 171, 197, 246, 246, 291, 344, 458, 458, 460, 460, 589, 590, 631, 631, 638, 638, 939, 945, 990, 990, 998, 998, 1311, 1312]}}, "density_of_states": {"bin_width_cm-1": 100, "percent_of_modes": [7, 25, 10, 3, 12, 6, 12, 0, 0, 7, 9, 1, 6, 1]}, "mean_frequency_cm-1": 505, "mean_frequency_by_element_cm-1": {"Ni": 208, "Cl": 659, "O": 504}, "debye_temperature_of_the_mean_frequency_K": 969, "widest_gap_cm-1": 277, "branch_groups": [{"branches": 15, "range_cm-1": [0, 344], "kinetic_energy_percent": {"O": 66, "Ni": 19, "Cl": 14}}, {"branches": 4, "range_cm-1": [448, 470], "kinetic_energy_percent": {"O": 98}}, {"branches": 2, "range_cm-1": [577, 590], "kinetic_energy_percent": {"O": 80, "Cl": 20}}, {"branches": 4, "range_cm-1": [628, 648], "kinetic_energy_percent": {"O": 78, "Cl": 21}}, {"branches": 2, "range_cm-1": [925, 945], "kinetic_energy_percent": {"O": 97}}, {"branches": 4, "range_cm-1": [990, 1125], "kinetic_energy_percent": {"O": 58, "Cl": 42}}, {"branches": 2, "range_cm-1": [1241, 1313], "kinetic_energy_percent": {"O": 59, "Cl": 41}}], "zero_point_energy_meV_per_atom": 94.0, "vibrational_free_energy_meV_per_atom": {"50 K": 94, "100 K": 92, "200 K": 83, "298 K": 69, "600 K": -8, "1000 K": -159}, "vibrational_entropy_J_per_K_mol_atoms": {"50 K": 1.4, "100 K": 4.9, "200 K": 11.7, "298 K": 17.3, "600 K": 30.5, "1000 K": 41.9}, "isochoric_heat_capacity_J_per_K_mol_atoms": {"50 K": 3.0, "100 K": 7.3, "200 K": 12.4, "298 K": 15.9, "600 K": 21.3, "1000 K": 23.4}, "isochoric_specific_heat_at_298_K_J_per_g_K": 0.68, "mean_on_site_force_constant_N_per_m": {"Ni": 187, "Cl": 1298, "O": 355}, "rms_displacement_along_one_axis_at_298_K_Å": {"Ni": 0.098, "Cl": 0.095, "O": 0.122}, "rms_displacement_along_one_axis_at_0_K_Å": {"Ni": 0.044, "Cl": 0.043, "O": 0.064}, "rms_displacement_by_axis_at_298_K_Å": {"Ni": {"c": 0.109, "perpendicular to c": 0.093}, "Cl": {"c": 0.1, "perpendicular to c": 0.092}, "O": {"c": 0.13, "perpendicular to c": 0.117}}}, "ground_state": {"method": "r²SCAN+rVV10", "program": "dft", "energy_above_hull_meV_per_atom": 164, "magnetic_order": "ferromagnetic", "kind_of_order_is_decided_in_this_method": false}, "notes_on_the_results": {"notes": ["The optical frequencies at Γ are without the shift of the longitudinal modes, which takes none above the highest.", "The zone's boundary is listed only where a wave doubles the cell. The softest mode there has 50% of its kinetic energy on O, 26% on Ni and 24% on Cl, and moves the atoms mostly perpendicular to c.", "The displacements are rough, since they rest on long waves that slide layers, chains or molecules past one another.", "The forces are those of its calculated ferromagnetic order at 0 K.", "The remaining notes are on the crystal's structure and ground state.", "The magnetic order is undecided, since the lowest states are too close to rank with confidence."]}, "run_times": {"this_property": ["r²SCAN+rVV10 single point, 55 runs (spin-polarised): from 8 s (11 atoms, 200 k-points) to 54 s (22 atoms, 100 k-points) on 16 vCPUs, summing to 23 min.", "PBEsol+U single point (11 atoms, 81 k-points, spin-polarised): 6 s on 4 vCPUs (AMD EPYC).", "PBEsol+U relaxation, 2 runs (11 atoms, spin-polarised): 8 s (64 k-points, 2 steps) and 23 s (81 k-points, 13 steps) on 4 vCPUs (AMD EPYC).", "PBEsol+U relaxation (11 atoms, 256 k-points, spin-polarised, 2 steps): 7 s on 16 vCPUs (AMD EPYC).", "PBEsol+U single point with band energies, 2 runs (11 atoms, 256 k-points, spin-polarised): 10 s (bands at 70 k-points) and 11 s (bands at 60 k-points) on 16 vCPUs (AMD EPYC).", "PBEsol+U DFPT permittivity and Born charges with their ground state (11 atoms, 64 k-points, further k-points of its own for the field's response, spin-polarised): 16 s on 16 vCPUs (AMD EPYC).", "phonopy, phonon spectrum and thermal properties from given force constants (11 atoms): 6 s on 4 vCPUs (AMD EPYC).", "phonopy, phonon density of states from given force constants (11 atoms): 4 s on 4 vCPUs (AMD EPYC).", "phonopy, phonon dispersion from given force constants (11 atoms): 2 s on 4 vCPUs (AMD EPYC).", "Together these used 6.3 vCPU-hours."]}}